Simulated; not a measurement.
{"formula": "Li2Nb4O11", "space_group": "C2/m", "property": "Seebeck coefficient against doping and temperature", "of": {"carriers": "holes"}, "method": {"name": "Boltzmann equation at a constant relaxation time, on HSE06's bands with spin–orbit coupling, as our own script fitted them to its levels and r²SCAN's", "program": "The DFT code and BoltzTraP2 26.3.1", "known_error": "In our only tests with gaps over 1 eV in r²SCAN, on three oxides and TiCoSb, whose gaps reach 2.2 eV, it fell short of all 14 measured coefficients, typically by a third."}, "notes": ["BoltzTraP2 interpolated the bands from 181 k-points that symmetry leaves distinct, and misses further points near the edges by about 1 meV.", "Each mass is that of one parabolic band with as many holes and the same conductivity or Seebeck coefficient.", "The values without an axis are for grains of all orientations side by side. In so low a symmetry the axes are the conductivity's principal ones, which are found anew at each doping and temperature.", "While one sign of carrier conducts, the coefficient depends on how the relaxation time changes with energy, and not on its length. The second set of values has scattering in proportion to the density of states, which in doped crystals missed measurements by more, nearly always falling short, and sometimes had the wrong sign.", "Doping only moves the Fermi level in the static crystal's bands, which is crude at 10²¹ per cm³. Phonon drag and polarons are left out, and whether the crystal can be so doped or so heated isn't calculated.", "The remaining notes are on the crystal's structure and ground state.", "In a wide-gap oxide of Ti, V, Nb, Ta, Mo or W, the gap in r²SCAN+rVV10 is typically 0 to 15% below the measured edge of absorption, by our tests."], "caution": "Some of these results are doubtful; see the notes after them.", "structure": {"cell": {"a": 15.499, "b": 3.735, "c": 9.365, "beta": 124.78}, "sites": [["Li", "4i", 0.0991, 0, 0.7317], ["Nb", "4i", 0.1509, 0, 0.1342], ["Nb", "4i", 0.3667, 0, 0.57], ["O", "2a", 0, 0, 0], ["O", "4i", 0.1688, 0, 0.4166], ["O", "4i", 0.1685, 0, 0.9676], ["O", "4i", 0.3127, 0, 0.3338], ["O", "4i", 0.348, 0, 0.788], ["O", "4i", 0.4966, 0, 0.3301]], "relaxed_in": "r²SCAN+rVV10", "starting_structure": "a calculated one from the Materials Project"}, "values": {"net_doping_per_cm3": [1e+18, 1e+19, 1e+20, 1e+21], "seebeck_coefficient_microvolt_per_K": {"300 K": [760, 562, 364, 170], "600 K": [807, 609, 410, 210], "900 K": [830, 632, 434, 234]}, "seebeck_coefficient_with_scattering_by_density_of_states_microvolt_per_K": {"300 K": [693, 495, 303, 144], "600 K": [791, 593, 395, 203], "900 K": [830, 632, 434, 237]}, "seebeck_coefficient_by_axis_microvolt_per_K": {"best conducting": {"300 K": [753, 555, 358, 170], "600 K": [802, 604, 405, 205], "900 K": [818, 620, 421, 220]}, "second": {"300 K": [777, 579, 379, 174], "600 K": [813, 615, 416, 215], "900 K": [841, 643, 444, 245]}, "third": {"300 K": [714, 516, 319, 137], "600 K": [810, 612, 414, 224], "900 K": [864, 666, 468, 273]}}, "conductivity_over_relaxation_time_1e18_per_ohm_m_s": {"300 K": [0.0054, 0.054, 0.53, 4.9], "600 K": [0.004, 0.039, 0.39, 3.7], "900 K": [0.0031, 0.031, 0.31, 3.0]}, "conductivity_over_relaxation_time_by_axis_1e18_per_ohm_m_s": {"best conducting": {"300 K": [0.009, 0.089, 0.88, 7.8], "600 K": [0.0064, 0.064, 0.63, 5.9], "900 K": [0.0049, 0.049, 0.48, 4.5]}, "second": {"300 K": [0.0062, 0.062, 0.62, 6.1], "600 K": [0.0049, 0.049, 0.49, 4.6], "900 K": [0.004, 0.04, 0.4, 3.8]}, "third": {"300 K": [0.00093, 0.0092, 0.089, 0.65], "600 K": [0.00057, 0.0057, 0.056, 0.52], "900 K": [0.00049, 0.0049, 0.049, 0.47]}}, "fermi_level_below_the_valence_band_top_eV": {"300 K": [-0.16, -0.11, -0.04, 0.02], "600 K": [-0.39, -0.27, -0.15, -0.02], "900 K": [-0.62, -0.44, -0.26, -0.08]}, "conductivity_mass_in_electron_masses": {"300 K": [5.2, 5.2, 5.3, 5.8], "600 K": [7.1, 7.1, 7.2, 7.6], "900 K": [9.0, 9.0, 9.1, 9.5]}, "seebeck_mass_in_electron_masses": {"300 K": [7.9, 7.9, 7.9, 7.4], "600 K": [5.7, 5.7, 5.6, 5.2], "900 K": [4.5, 4.5, 4.5, 4.3]}, "highest_power_factor_over_relaxation_time_1e10_W_per_m_K2_s": {"300 K": 14, "600 K": 16, "900 K": 16}, "doping_at_that_power_factor_per_cm3": {"300 K": 9e+20, "600 K": 1e+21, "900 K": 1e+21}, "seebeck_coefficient_at_that_power_factor_microvolt_per_K": {"300 K": 180, "600 K": 210, "900 K": 234}, "gap_of_these_bands_eV": 4.19}, "ground_state": {"method": "r²SCAN+rVV10", "program": "dft", "energy_above_hull_meV_per_atom": 111, "magnetic_order": "none"}, "notes_on_the_results": {"notes": ["The holes are so heavy that they may hop rather than move in bands, which the calculation assumes.", "The bands are r²SCAN's, corrected by a fit to HSE06's own levels at 41 k-points. Near the edges the fit misses a point that is left out of it by about 2 meV, on average.", "The bands have a gap of 4.19 eV, against a gap of 3.15 eV in r²SCAN with spin–orbit coupling.", "Within 0.3 eV of their top, the valence bands have maxima at the zone-boundary point k = (0, 0, 0.5) (one valley), at the zone-boundary point k = (0.5, 0.5, 0) (2 valleys, 0.02 eV lower), at a point near k = (0, 0.39, 0) (2 valleys, 0.13 eV lower) and at Γ (one valley, 0.29 eV lower). Here k is in the reciprocal axes of the conventional cell. Valleys with a barrier of under 15 meV between them count as one.", "The highest power factor is sought among the dopings of 10¹⁷ to 10²¹ per cm³ that give the coefficient the carriers' own sign, and leave the Fermi level within 0.5 eV of the gap. At 600 and 900 K it is still rising at one of those limits.", "The remaining notes are on the crystal's structure and ground state.", "Another structure of this formula, one from the Materials Project in space group C2/c, lies 56 meV per atom below the crystal."]}, "run_times": {"this_property": ["r²SCAN single point (17 atoms, 40 k-points): 8 s on 4 vCPUs (AMD EPYC).", "r²SCAN single point (17 atoms, 160 k-points): 11 s on 16 vCPUs (AMD EPYC).", "r²SCAN single point with band energies (17 atoms, 40 k-points, bands at 105 k-points): 10 s on 16 vCPUs (AMD EPYC).", "r²SCAN single point with band energies (17 atoms, 40 k-points, bands at 31 k-points): 13 s on 4 vCPUs (AMD EPYC).", "r²SCAN+SOC single point with band energies, 5 runs (17 atoms, 40 k-points): from 7 s (bands at 11 k-points) to 53 s (bands at 80 k-points) on 16 vCPUs, summing to 2.5 min.", "Gaussian-process model of a hybrid's correction to the bands, 3 runs: 2 s each on 4 vCPUs (AMD EPYC), summing to 6 s.", "HSE06+SOC single point with band energies, 2 runs (17 atoms, 24 k-points, light settings): 2.4 min (bands at 12 k-points) and 7.5 min (bands at 18 k-points) on 16 vCPUs (Intel Xeon).", "BoltzTraP2, band interpolation and Boltzmann transport (17 atoms, 11 bands, 181 irreducible k-points): 4 s on 4 vCPUs (AMD EPYC).", "BoltzTraP2, band interpolation and search for valleys (17 atoms, 11 bands, 181 irreducible k-points): 2 s on 4 vCPUs (AMD EPYC).", "Together these used 3.4 vCPU-hours."]}}